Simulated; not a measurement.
{"subject": "A step of wet etching: the Ge–Si bond of GeH₂F–SiH₃, attacked in water by HO₂⁻, as an oxidant, with 3 further water molecules", "context": "The cluster is a free molecule that stands for one site of SiGe, with no lattice to hold it. The etchant is met in the SC-1 clean. Clusters and etchants are crossed systematically, so this needn't be a workable etch, and one step's rate isn't a film's etch rate.", "cluster_smiles": "[F][GeH2:1][SiH3:2]", "etchant_smiles": "[O-:3][OH:4]", "numbered_atoms": "1 is the centre, 2 leaves it, and 3 or an atom like it attacks, and parts from 4. Protons on N, O, S and halogens are free to move, so the names are of the starting forms.", "total_charge": -1, "method": {"search": "A learned potential (OrbMol-v2), with a correction for the solvent that we fitted to DFT, searched at random for the complexes, intermediates and saddles, with protons passing directly or by way of the other molecules. It kept only paths on which the named etchant breaks the named bond, though a water may bind the centre too, and which leave the cluster's other bonds whole. So an attack by another of the molecules, on another bond or on a capping group may be faster. Most of that search ran on a quicker network that we taught to copy the potential, which then refined the lowest. All structures are closed shells, so no path by way of radicals, or of the solid's own electrons and holes, was searched.", "structures_and_vibrations": "B3LYP-D4 in PySCF, in a C-PCM continuum of water with SMD's radii (but at least 2 Å for metals), then converged the lowest candidates, followed each saddle downhill to both its ends by relaxations in short steps, and gave the vibrations, by differences of its forces. Its basis is def2-SVP on H to F, and def2-TZVP on heavier atoms without the main groups' f functions, with diffuse functions on N, chalcogens and halogens. Every structure, vibration and energy here is from DFT or beyond. ", "energies": "Final energies are single points by PySCF, in the def2-TZVPD basis with density fitting, in SMD's continuum of water at 25 °C, with SMD18's radii for Br and I and at least 2 Å for each metal. Elements past Kr have def2's scalar-relativistic core potentials, and there is no other relativity, no spin–orbit coupling and no counterpoise correction. The second continuum is C-PCM, with 1.2 times the van der Waals radii (1.32 Å for H, and at least 2.4 Å for metals) and no surface tensions. The values in a vacuum are on the same structures. There most ions with two or more negative charges don't bind their last electrons, which only the basis holds in. CCSD(T) is a composite estimate of its basis limit in a vacuum, with ωB97M-V's solvation energy added: Hartree–Fock in quadruple zeta, MP2's correlation extrapolated from triple and quadruple zeta (both by PySCF), and Psi4's DLPNO-CCSD(T) less its local MP2 in triple zeta, with its normal cut-offs, but for a tight one on pairs and looser ones on triples. The bases are jun-cc-pV(n+d)Z for H, B to F and Al to Cl, cc-pwCVnZ for the d block, and aug-cc-pwCVnZ less its highest diffuse shell for the heavier p block, with core potentials from Cu on. The d block's outer cores and the heavier p block's d shells are correlated, and other cores are frozen. On 14 small reactions of ours, the local approximation was 0.014 eV (0.6% of their mean size) from canonical CCSD(T) on average, and at most 0.04 eV (3%), and bound every complex a little too weakly. ωB97M-V was repeated in def2-QZVPPD, as a check of the basis. Psi4 repeated ωB97M-V as a second code, with PCMSolver's IEF-PCM on the same spheres, in the median of five tilings. It began from PySCF's orbitals in a small basis, and took from PySCF SMD's surface tensions and any core potentials' integrals.", "charges_and_bond_orders": "Charges, Wiberg's bond orders (both in intrinsic atomic orbitals) and frontier levels are ωB97M-V's in SMD. Atoms are numbered by their lines in that point's own structure, and angles are in degrees.", "free_energies": "A free energy adds to each method's energy the zero-point and thermal terms of a rigid rotor and harmonic oscillator, with Grimme's free-rotor entropy for soft modes, at 1 mol/L. Each state is the lowest arrangement that was found for it, with no symmetry number or entropy of conformers, so values are for one bond. Changes of conformer and of hydrogen bonds, the moves of protons away from an intermediate's centre or within the reactants' and products' complexes, and a metal's uptake of water are all taken to be fast.", "barriers_and_rates": "The barrier is the largest rise in free energy along the path, from the separate reactants, their complex, or any intermediate that is reached before that rise's top. B3LYP-D4, with estimated thermal terms, judges which minima off the path are so reached. But where such a minimum seemed deep enough to raise the barrier, and its way in lay within about 30 kJ/mol of that top, ωB97M-V at 25 °C settles it for all methods. Every method's barrier is along the path that is lowest by ωB97M-V, which needn't be its own lowest. Rates are Eyring's, with no tunnelling or recrossing. The continuum is that of pure water at 25 °C at every temperature, which is a rough stand-in for a hot or concentrated bath, and its own entropy is counted in the energy. Bringing molecules together costs a gas's entropy here, so a barrier from the separate reactants probably grows too fast with temperature, by roughly 15 kJ/mol in 100 K, and these rates give no reliable activation energy."}, "known_errors": "These calculations missed their check against measurements, in every method. On 31 measured rates of molecules in water, ωB97M-V's barriers are 13 kJ/mol (17%) off on average, which is over a hundredfold in rate. It orders 49 of 53 clearly different pairs of molecules' rates rightly, but its differences are about as far off as the measured ones are large. Against 19 etch rates of Si, Ge and their compounds, each taken as one site's barrier, it's 27 kJ/mol (30%) off, and orders only 16 of 21 clear pairs rightly, so it doesn't predict selectivities. Its 22 activation energies are 30 kJ/mol (51%) too low on average. No molecule tested an oxidation, fluoride's attack on Si, or any bond of Si or Ge but Si–O, and nothing tested HfO₂, ZrO₂, a low-k film or any III–V compound but AlN. For bonds of Ge, ωB97M-V rightly makes SiGe slower than Si in TMAH, but with a barrier 40 kJ/mol (46%) too high. That of Ge in H₂O₂ is 57 (83%) too high, which wrongly makes it slower than Si there, though it really etches far faster. In our oxidations by peroxides, ωB97M-V is on average 14 kJ/mol (about 12% of the barrier) above CCSD(T) at 100 highest saddles whose O–O is over 1.7 Å, by up to 49, but on average level with it at 292 shorter ones. So a barrier with a long O–O is probably too high, and its choice between two mechanisms with unlike O–O lengths is unreliable. The products' complex is the lowest oxidised form that was found, which may lie further steps beyond the last saddle. In our own tests, three new searches in place of the one, with an earlier and less thorough way of following them up, moved 102 barriers by 4 kJ/mol (6%) on average, 13 of them by over 10, and by at most 26. Converging and vibrating the structures again in a triple-zeta basis on every atom moved 21 smaller cases' barriers by 1.2 kJ/mol (1.4%) on average, and by at most 4. The forces leave out the grid's response. Adding it, on a finer grid, moved 34 structures' free energies by 0.3 kJ/mol on average (0.4% of a typical barrier), and by at most 3.", "separate_reactants": {"about": "The zero of every level is the cluster alone at 1 mol/L, and the etchant together with its waters at 1 mol/L, each in the continuum. The etchant's waters are arranged as in a further search, for forms with fewer hydrogen bonds, whose softer vibrations lower the free energy. ", "cluster": {"centre": "Ge2", "centre's_charge": 0.73, "centre's_neighbours": [{"atoms": "Ge2–Si3", "group": "SiH₃, which leaves", "length_ang": 2.395, "bond_order": 0.97, "charge": 0.43}, {"atoms": "Ge2–F1", "group": "F", "length_ang": 1.818, "bond_order": 0.58, "charge": -0.61, "hydrogen_bonds_accepted": 0, "angle_from_the_leaving_atom": 105}, {"atoms": "Ge2–H4", "group": "H", "length_ang": 1.538, "bond_order": 0.94, "charge": -0.09, "angle_from_the_leaving_atom": 116}, {"atoms": "Ge2–H5", "group": "H", "length_ang": 1.538, "bond_order": 0.94, "charge": -0.09, "angle_from_the_leaving_atom": 116}], "highest_filled_eV": -10.237, "lowest_empty_eV": 0.957}, "etchant_with_its_waters": {"molecules": "HO₂⁻ + 3 H₂O", "highest_filled_eV": -8.871, "imaginary_modes_counted_as_real_per_cm": ["54i"]}}, "mechanism": "oxidation in several steps", "lowest_path_found": [{"point": "held point 1", "what": "No lower saddle was found for this part, in which Ge2–O5 forms. In its place this is the structure relaxed with Ge2–O4 held apart, from which DFT falls to this part's other end when it's let go. But that descent doesn't close the held bond, and stops with those atoms still 3.32 Å apart.", "force_left_on_that_bond_eV_per_ang": 0.13, "free_energy_at_25_C_kJ_per_mol": {"ωB97M-V": 23.9, "PBE0-D3(BJ)": 26.1, "r²SCAN-D4": 23.7, "LC-ωPBE-D3(BJ)": 26.6, "CCSD(T)": 27.8, "ωB97M-V in C-PCM": 23.1}, "energy_without_thermal_terms_by_ωB97M-V_kJ_per_mol": -30.0, "note": "By ωB97M-V, with the thermal terms, it lies under a neighbouring minimum, and so is no barrier from that side.", "centre": "Ge2", "centre's_charge": 0.7, "centre's_neighbours": [{"atoms": "Ge2–Si3", "group": "SiH₃, which leaves", "length_ang": 2.389, "bond_order": 0.97, "charge": 0.43}, {"atoms": "Ge2–F1", "group": "F", "length_ang": 1.84, "bond_order": 0.54, "charge": -0.63, "hydrogen_bonds_accepted": 0, "angle_from_the_leaving_atom": 104}, {"atoms": "Ge2–O4", "group": "O(O)", "length_ang": 3.856, "bond_order": 0, "charge": -0.55, "hydrogen_bonds_accepted": 3, "angle_from_the_leaving_atom": 73}, {"atoms": "Ge2–H9", "group": "H", "length_ang": 1.536, "bond_order": 0.94, "charge": -0.09, "angle_from_the_leaving_atom": 118}, {"atoms": "Ge2–H10", "group": "H", "length_ang": 1.537, "bond_order": 0.94, "charge": -0.1, "angle_from_the_leaving_atom": 118}], "other_imaginary_modes_counted_as_real_per_cm": ["24i"]}, {"point": "intermediate 1", "what": "an adduct", "molecules": "GeSiH₆O₂F⁻ + 3 H₂O", "free_energy_at_25_C_kJ_per_mol": {"ωB97M-V": 28.2, "PBE0-D3(BJ)": 32.0, "r²SCAN-D4": 25.3, "LC-ωPBE-D3(BJ)": 34.3, "CCSD(T)": 36.8, "ωB97M-V in C-PCM": 21.2}, "energy_without_thermal_terms_by_ωB97M-V_kJ_per_mol": -40.3, "centre": "Ge2", "centre's_charge": 0.69, "centre's_neighbours": [{"atoms": "Ge2–Si3", "group": "SiH₃, which leaves", "length_ang": 2.389, "bond_order": 0.97, "charge": 0.42}, {"atoms": "Ge2–F1", "group": "F", "length_ang": 1.897, "bond_order": 0.46, "charge": -0.68, "hydrogen_bonds_accepted": 0, "angle_from_the_leaving_atom": 97}, {"atoms": "Ge2–O5", "group": "OH(O)", "length_ang": 2.3, "bond_order": 0.24, "charge": -0.43, "hydrogen_bonds_accepted": 0, "angle_from_the_leaving_atom": 85}, {"atoms": "Ge2–H9", "group": "H", "length_ang": 1.539, "bond_order": 0.93, "charge": -0.11, "angle_from_the_leaving_atom": 121}, {"atoms": "Ge2–H10", "group": "H", "length_ang": 1.535, "bond_order": 0.94, "charge": -0.11, "angle_from_the_leaving_atom": 120}]}, {"point": "saddle 1", "what": "Between the two ends of its descents, Si3–O5 forms and Ge2–O4 breaks.", "unstable_mode_per_cm": "19i", "that_mode_mostly_changes": ["Si3–O5"], "free_energy_at_25_C_kJ_per_mol": {"ωB97M-V": 30.8, "PBE0-D3(BJ)": 36.2, "r²SCAN-D4": 30.9, "LC-ωPBE-D3(BJ)": 36.5, "CCSD(T)": 39.2, "ωB97M-V in C-PCM": 23.3}, "energy_without_thermal_terms_by_ωB97M-V_kJ_per_mol": -31.1, "centre": "Ge2", "centre's_charge": 0.68, "centre's_neighbours": [{"atoms": "Ge2–Si3", "group": "SiH₃, which leaves", "length_ang": 2.393, "bond_order": 0.96, "charge": 0.44}, {"atoms": "Ge2–F1", "group": "F", "length_ang": 1.893, "bond_order": 0.47, "charge": -0.68, "hydrogen_bonds_accepted": 0, "angle_from_the_leaving_atom": 98}, {"atoms": "Ge2–O4", "group": "OH(O)", "length_ang": 2.329, "bond_order": 0.22, "charge": -0.43, "hydrogen_bonds_accepted": 0, "angle_from_the_leaving_atom": 83}, {"atoms": "Ge2–H9", "group": "H", "length_ang": 1.541, "bond_order": 0.93, "charge": -0.11, "angle_from_the_leaving_atom": 121}, {"atoms": "Ge2–H10", "group": "H", "length_ang": 1.536, "bond_order": 0.94, "charge": -0.11, "angle_from_the_leaving_atom": 120}], "other_changing_bonds": [{"atoms": "Si3–O5", "length_ang": 2.703, "bond_order": 0.08}]}, {"point": "intermediate 2", "what": "an intermediate with the bond whole", "molecules": "GeSiH₆O₂F⁻ + 3 H₂O", "free_energy_at_25_C_kJ_per_mol": {"ωB97M-V": 5.0, "PBE0-D3(BJ)": 11.2, "r²SCAN-D4": 5.1, "LC-ωPBE-D3(BJ)": 25.3, "CCSD(T)": 8.2, "ωB97M-V in C-PCM": -8.7}, "energy_without_thermal_terms_by_ωB97M-V_kJ_per_mol": -68.0, "centre": "Ge2", "centre's_charge": 0.39, "centre's_neighbours": [{"atoms": "Ge2–Si3", "group": "SiH₃(O), which leaves", "length_ang": 2.697, "bond_order": 0.57, "charge": 0.77}, {"atoms": "Ge2–F1", "group": "F", "length_ang": 1.913, "bond_order": 0.5, "charge": -0.62, "hydrogen_bonds_accepted": 1, "angle_from_the_leaving_atom": 97}, {"atoms": "Ge2–H9", "group": "H", "length_ang": 1.586, "bond_order": 0.93, "charge": -0.15, "angle_from_the_leaving_atom": 129}, {"atoms": "Ge2–H10", "group": "H", "length_ang": 1.586, "bond_order": 0.93, "charge": -0.15, "angle_from_the_leaving_atom": 128}]}, {"point": "held point 2", "what": "No lower saddle was found for this part, in which Ge2–Si3 breaks. In its place this is the structure relaxed with Ge2–Si3 held apart, from which DFT falls to the bonded side when it's let go.", "force_left_on_that_bond_eV_per_ang": 0.1, "free_energy_at_25_C_kJ_per_mol": {"ωB97M-V": 7.8, "PBE0-D3(BJ)": 25.2, "r²SCAN-D4": 18.0, "LC-ωPBE-D3(BJ)": 39.5, "CCSD(T)": 11.5, "ωB97M-V in C-PCM": -6.0}, "energy_without_thermal_terms_by_ωB97M-V_kJ_per_mol": -55.1, "centre": "Ge2", "centre's_charge": 0.09, "centre's_neighbours": [{"atoms": "Ge2–Si3", "group": "SiH₃(O), which leaves", "length_ang": 3.907, "bond_order": 0.06, "charge": 0.98}, {"atoms": "Ge2–F1", "group": "F", "length_ang": 1.952, "bond_order": 0.48, "charge": -0.63, "hydrogen_bonds_accepted": 1, "angle_from_the_leaving_atom": 75}, {"atoms": "Ge2–H9", "group": "H", "length_ang": 1.615, "bond_order": 0.95, "charge": -0.17, "angle_from_the_leaving_atom": 142}, {"atoms": "Ge2–H10", "group": "H", "length_ang": 1.615, "bond_order": 0.94, "charge": -0.18, "angle_from_the_leaving_atom": 123}], "other_imaginary_modes_counted_as_real_per_cm": ["17i"]}, {"point": "intermediate 3", "what": "an intermediate with the bond broken and nothing in its place", "molecules": "SiH₄O₂ + GeH₂F⁻ + 3 H₂O", "free_energy_at_25_C_kJ_per_mol": {"ωB97M-V": 3.6, "PBE0-D3(BJ)": 18.3, "r²SCAN-D4": 10.5, "LC-ωPBE-D3(BJ)": 36.7, "CCSD(T)": 7.6, "ωB97M-V in C-PCM": -9.4}, "energy_without_thermal_terms_by_ωB97M-V_kJ_per_mol": -68.4, "centre": "Ge2", "centre's_charge": 0.12, "centre's_neighbours": [{"atoms": "Ge2–Si3", "group": "SiH₃(O), which leaves", "length_ang": 4.561, "bond_order": 0, "charge": 1.01}, {"atoms": "Ge2–F1", "group": "F", "length_ang": 1.948, "bond_order": 0.48, "charge": -0.63, "hydrogen_bonds_accepted": 1, "angle_from_the_leaving_atom": 71}, {"atoms": "Ge2–H9", "group": "H", "length_ang": 1.615, "bond_order": 0.93, "charge": -0.18, "angle_from_the_leaving_atom": 22}, {"atoms": "Ge2–H10", "group": "H", "length_ang": 1.627, "bond_order": 0.9, "charge": -0.19, "angle_from_the_leaving_atom": 95}]}, {"point": "saddle 2", "what": "Between the two ends of its descents, Ge2–O4 forms and O4–O5 breaks.", "unstable_mode_per_cm": "63i", "that_mode_mostly_changes": ["Ge2–O4"], "free_energy_at_25_C_kJ_per_mol": {"ωB97M-V": 33.3, "PBE0-D3(BJ)": 46.8, "r²SCAN-D4": 34.4, "LC-ωPBE-D3(BJ)": 67.5, "CCSD(T)": 35.7, "ωB97M-V in C-PCM": 22.7}, "energy_without_thermal_terms_by_ωB97M-V_kJ_per_mol": -35.6, "centre": "Ge2", "centre's_charge": 0.22, "centre's_neighbours": [{"atoms": "Ge2–Si3", "group": "SiH₃(O), which leaves", "length_ang": 3.172, "bond_order": 0.2, "charge": 0.93}, {"atoms": "Ge2–F1", "group": "F", "length_ang": 1.955, "bond_order": 0.47, "charge": -0.6, "hydrogen_bonds_accepted": 2, "angle_from_the_leaving_atom": 103}, {"atoms": "Ge2–O4", "group": "O(O)(Si)", "length_ang": 2.93, "bond_order": 0.06, "charge": -0.55, "hydrogen_bonds_accepted": 0, "angle_from_the_leaving_atom": 32}, {"atoms": "Ge2–H9", "group": "H", "length_ang": 1.603, "bond_order": 0.94, "charge": -0.17, "angle_from_the_leaving_atom": 130}, {"atoms": "Ge2–H10", "group": "H", "length_ang": 1.606, "bond_order": 0.93, "charge": -0.17, "angle_from_the_leaving_atom": 131}], "other_changing_bonds": [{"atoms": "O4–O5", "length_ang": 1.487, "bond_order": 0.96}]}, {"point": "the products' complex", "molecules": "GeSiH₆O₂F⁻ + 3 H₂O", "free_energy_at_25_C_kJ_per_mol": {"ωB97M-V": -458.1, "PBE0-D3(BJ)": -433.3, "r²SCAN-D4": -451.2, "LC-ωPBE-D3(BJ)": -445.6, "CCSD(T)": -456.2, "ωB97M-V in C-PCM": -467.7}, "energy_without_thermal_terms_by_ωB97M-V_kJ_per_mol": -540.5, "centre": "Ge2", "centre's_charge": 1.17, "centre's_neighbours": [{"atoms": "Ge2–Si3", "group": "SiH₃(O), which leaves", "length_ang": 3.232, "bond_order": 0, "charge": 1.01}, {"atoms": "Ge2–F1", "group": "F", "length_ang": 2.005, "bond_order": 0.36, "charge": -0.68, "hydrogen_bonds_accepted": 1}, {"atoms": "Ge2–O4", "group": "O(Si)", "length_ang": 1.942, "bond_order": 0.51, "charge": -1.01, "hydrogen_bonds_accepted": 1}, {"atoms": "Ge2–O5", "group": "OH", "length_ang": 1.838, "bond_order": 0.68, "charge": -0.86, "hydrogen_bonds_accepted": 1}, {"atoms": "Ge2–H9", "group": "H", "length_ang": 1.532, "bond_order": 0.89, "charge": -0.12}, {"atoms": "Ge2–H10", "group": "H", "length_ang": 1.529, "bond_order": 0.89, "charge": -0.13}]}], "barrier": {"at_25_C_kJ_per_mol": {"ωB97M-V": 37.8, "PBE0-D3(BJ)": 46.8, "r²SCAN-D4": 39.9, "LC-ωPBE-D3(BJ)": 67.5, "CCSD(T)": 39.2, "ωB97M-V in C-PCM": 36.4}, "range_over_the_methods_kJ_per_mol": 31.1, "that_range_as_percent_of_ωB97M-V's_barrier": 82, "by_ωB97M-V_it_runs": "from intermediate 4, a side well that is reached more easily than that top, to saddle 2", "its_parts_by_ωB97M-V_kJ_per_mol": {"energy_in_a_vacuum": 31.9, "the_continuum": 7.9, "zero_point_energy": -3.1, "thermal_enthalpy": -1.9, "minus_T_times_entropy": 2.9}, "the_same_rise_by_the_structures'_B3LYP-D4_kJ_per_mol": 38.6, "the_same_rise_in_repeats_kJ_per_mol": {"ωB97M-V/def2-QZVPPD": 35.1, "ωB97M-V by Psi4": 37.7}}, "rates": [{"celsius": 25, "barrier_by_ωB97M-V_kJ_per_mol": 37.8, "log10_of_the_rate_per_second_with_1_mol_per_L_of_etchant": {"ωB97M-V": 6.2, "PBE0-D3(BJ)": 4.6, "r²SCAN-D4": 5.8, "LC-ωPBE-D3(BJ)": 1.0, "CCSD(T)": 5.9, "ωB97M-V in C-PCM": 6.4}, "log10_of_the_dilute_rate_constant_from_the_separate_reactants_by_ωB97M-V_L_per_mol_s": 7.0}, {"celsius": 80, "barrier_by_ωB97M-V_kJ_per_mol": 44.1, "log10_of_the_rate_per_second_with_1_mol_per_L_of_etchant": {"ωB97M-V": 6.3, "PBE0-D3(BJ)": 4.3, "r²SCAN-D4": 6.2, "LC-ωPBE-D3(BJ)": 1.3, "CCSD(T)": 5.6, "ωB97M-V in C-PCM": 7.4}}], "no_reactants'_complex": "By ωB97M-V at 25 °C, the lowest that was found lies above both the separate reactants and a saddle or held point that leads on from it, so it's left out, and the path starts from the separate reactants.", "another_path": {"mechanism": "oxidation in several steps", "points": ["held point 1", "intermediate 1", "saddle 1", "intermediate 2", {"point": "saddle 3", "what": "Between the two ends of its descents, Ge2–O4 forms, Ge2–Si3 breaks and O4–O5 breaks.", "unstable_mode_per_cm": "410i", "that_mode_mostly_changes": ["O4–O5", "Ge2–O4"], "free_energy_at_25_C_kJ_per_mol": {"ωB97M-V": 45.2, "PBE0-D3(BJ)": 40.7, "r²SCAN-D4": 8.6, "LC-ωPBE-D3(BJ)": 81.9, "CCSD(T)": 34.3, "ωB97M-V in C-PCM": 31.6}, "energy_without_thermal_terms_by_ωB97M-V_kJ_per_mol": -24.3, "centre": "Ge2", "centre's_charge": 0.43, "centre's_neighbours": [{"atoms": "Ge2–Si3", "group": "SiH₃(O), which leaves", "length_ang": 2.791, "bond_order": 0.38, "charge": 0.85}, {"atoms": "Ge2–F1", "group": "F", "length_ang": 1.888, "bond_order": 0.51, "charge": -0.61, "hydrogen_bonds_accepted": 1, "angle_from_the_leaving_atom": 119}, {"atoms": "Ge2–O4", "group": "O(O)(Si)", "length_ang": 2.611, "bond_order": 0.18, "charge": -0.58, "hydrogen_bonds_accepted": 1, "angle_from_the_leaving_atom": 37}, {"atoms": "Ge2–H9", "group": "H", "length_ang": 1.583, "bond_order": 0.92, "charge": -0.15, "angle_from_the_leaving_atom": 115}, {"atoms": "Ge2–H10", "group": "H", "length_ang": 1.577, "bond_order": 0.93, "charge": -0.15, "angle_from_the_leaving_atom": 123}], "other_changing_bonds": [{"atoms": "O4–O5", "length_ang": 1.633, "bond_order": 0.82}]}, "the products' complex"], "barrier_at_25_C_kJ_per_mol": {"ωB97M-V": 49.7, "PBE0-D3(BJ)": 40.7, "r²SCAN-D4": 36.4, "LC-ωPBE-D3(BJ)": 81.9, "CCSD(T)": 39.2, "ωB97M-V in C-PCM": 45.3}}, "other_minima": [{"point": "intermediate 4", "what": "an adduct", "molecules": "GeSiH₆O₂F⁻ + 3 H₂O", "free_energy_at_25_C_kJ_per_mol": {"ωB97M-V": -4.5, "PBE0-D3(BJ)": 1.8, "r²SCAN-D4": -5.4, "LC-ωPBE-D3(BJ)": 1.6, "CCSD(T)": 4.2, "ωB97M-V in C-PCM": -13.7}, "energy_without_thermal_terms_by_ωB97M-V_kJ_per_mol": -75.4, "centre": "Ge2", "centre's_charge": 0.67, "centre's_neighbours": [{"atoms": "Ge2–Si3", "group": "SiH₃, which leaves", "length_ang": 2.392, "bond_order": 0.96, "charge": 0.4}, {"atoms": "Ge2–F1", "group": "F", "length_ang": 2.053, "bond_order": 0.32, "charge": -0.69, "hydrogen_bonds_accepted": 1, "angle_from_the_leaving_atom": 88}, {"atoms": "Ge2–O5", "group": "O(O)", "length_ang": 2.02, "bond_order": 0.45, "charge": -0.54, "hydrogen_bonds_accepted": 1, "angle_from_the_leaving_atom": 95}, {"atoms": "Ge2–H9", "group": "H", "length_ang": 1.539, "bond_order": 0.92, "charge": -0.11, "angle_from_the_leaving_atom": 124}, {"atoms": "Ge2–H10", "group": "H", "length_ang": 1.541, "bond_order": 0.93, "charge": -0.11, "angle_from_the_leaving_atom": 118}]}, {"point": "intermediate 5", "what": "an adduct", "molecules": "GeSiH₆OF⁻ + H₂O₂ + 2 H₂O", "free_energy_at_25_C_kJ_per_mol": {"ωB97M-V": 7.1, "PBE0-D3(BJ)": 10.1, "r²SCAN-D4": 5.6, "LC-ωPBE-D3(BJ)": 10.4, "CCSD(T)": 17.4, "ωB97M-V in C-PCM": -3.9}, "energy_without_thermal_terms_by_ωB97M-V_kJ_per_mol": -68.2, "centre": "Ge2", "centre's_charge": 0.67, "centre's_neighbours": [{"atoms": "Ge2–Si3", "group": "SiH₃, which leaves", "length_ang": 2.382, "bond_order": 0.97, "charge": 0.41}, {"atoms": "Ge2–F1", "group": "F", "length_ang": 2.206, "bond_order": 0.23, "charge": -0.71, "hydrogen_bonds_accepted": 1, "angle_from_the_leaving_atom": 81}, {"atoms": "Ge2–O7", "group": "OH", "length_ang": 1.951, "bond_order": 0.54, "charge": -0.89, "hydrogen_bonds_accepted": 1, "angle_from_the_leaving_atom": 101}, {"atoms": "Ge2–H9", "group": "H", "length_ang": 1.541, "bond_order": 0.93, "charge": -0.11, "angle_from_the_leaving_atom": 118}, {"atoms": "Ge2–H10", "group": "H", "length_ang": 1.533, "bond_order": 0.94, "charge": -0.11, "angle_from_the_leaving_atom": 122}]}], "ways_into_side_wells": [{"from": "the reactants' complex", "to": "an intermediate with the bond whole", "point": "saddle 4", "what": "Between the two ends of its descents, Si3–O8 forms.", "unstable_mode_per_cm": "71i", "that_mode_mostly_changes": ["Si3–O8"], "free_energy_at_25_C_kJ_per_mol": {"ωB97M-V": 59.9, "PBE0-D3(BJ)": 58.7, "r²SCAN-D4": 54.4, "LC-ωPBE-D3(BJ)": 65.4, "CCSD(T)": 66.8, "ωB97M-V in C-PCM": 50.1}, "energy_without_thermal_terms_by_ωB97M-V_kJ_per_mol": -10.8, "centre": "Ge2", "centre's_charge": 0.71, "centre's_neighbours": [{"atoms": "Ge2–Si3", "group": "SiH₃, which leaves", "length_ang": 2.388, "bond_order": 0.96, "charge": 0.47}, {"atoms": "Ge2–F1", "group": "F", "length_ang": 1.833, "bond_order": 0.57, "charge": -0.6, "hydrogen_bonds_accepted": 1, "angle_from_the_leaving_atom": 106}, {"atoms": "Ge2–H9", "group": "H", "length_ang": 1.54, "bond_order": 0.94, "charge": -0.1, "angle_from_the_leaving_atom": 118}, {"atoms": "Ge2–H10", "group": "H", "length_ang": 1.548, "bond_order": 0.93, "charge": -0.11, "angle_from_the_leaving_atom": 117}], "other_changing_bonds": [{"atoms": "Si3–O8", "length_ang": 2.537, "bond_order": 0.12}]}, {"from": "an intermediate with the bond whole", "to": "an intermediate with the bond broken and nothing in its place", "point": "saddle 5", "what": "Between the two ends of its descents, Ge2–Si3 breaks.", "unstable_mode_per_cm": "199i", "that_mode_mostly_changes": ["Ge2–Si3"], "free_energy_at_25_C_kJ_per_mol": {"ωB97M-V": 43.3, "PBE0-D3(BJ)": 45.4, "r²SCAN-D4": 39.5, "LC-ωPBE-D3(BJ)": 60.2, "CCSD(T)": 47.8, "ωB97M-V in C-PCM": 28.6}, "energy_without_thermal_terms_by_ωB97M-V_kJ_per_mol": -33.6, "centre": "Ge2", "centre's_charge": 0.44, "centre's_neighbours": [{"atoms": "Ge2–Si3", "group": "SiH₃(O), which leaves", "length_ang": 2.521, "bond_order": 0.69, "charge": 0.74}, {"atoms": "Ge2–F1", "group": "F", "length_ang": 1.892, "bond_order": 0.49, "charge": -0.62, "hydrogen_bonds_accepted": 1, "angle_from_the_leaving_atom": 129}, {"atoms": "Ge2–H9", "group": "H", "length_ang": 1.571, "bond_order": 0.94, "charge": -0.14, "angle_from_the_leaving_atom": 114}, {"atoms": "Ge2–H10", "group": "H", "length_ang": 1.571, "bond_order": 0.94, "charge": -0.13, "angle_from_the_leaving_atom": 113}]}, {"from": "the reactants' complex", "to": "intermediate 4", "point": "held point 3", "what": "No lower saddle was found for this part, in which Ge2–O4 forms. In its place this is the structure relaxed with Ge2–O4 held apart, from which DFT falls to the bonded side when it's let go.", "force_left_on_that_bond_eV_per_ang": 0.09, "free_energy_at_25_C_kJ_per_mol": {"ωB97M-V": 31.8, "PBE0-D3(BJ)": 32.7, "r²SCAN-D4": 31.2, "LC-ωPBE-D3(BJ)": 33.4, "CCSD(T)": 33.8, "ωB97M-V in C-PCM": 36.4}, "energy_without_thermal_terms_by_ωB97M-V_kJ_per_mol": -23.4, "centre": "Ge2", "centre's_charge": 0.72, "centre's_neighbours": [{"atoms": "Ge2–Si3", "group": "SiH₃, which leaves", "length_ang": 2.392, "bond_order": 0.97, "charge": 0.43}, {"atoms": "Ge2–F1", "group": "F", "length_ang": 1.824, "bond_order": 0.57, "charge": -0.62, "hydrogen_bonds_accepted": 0, "angle_from_the_leaving_atom": 103}, {"atoms": "Ge2–O4", "group": "O(O)", "length_ang": 3.457, "bond_order": 0, "charge": -0.55, "hydrogen_bonds_accepted": 3, "angle_from_the_leaving_atom": 82}, {"atoms": "Ge2–H9", "group": "H", "length_ang": 1.536, "bond_order": 0.94, "charge": -0.09, "angle_from_the_leaving_atom": 118}, {"atoms": "Ge2–H10", "group": "H", "length_ang": 1.538, "bond_order": 0.94, "charge": -0.09, "angle_from_the_leaving_atom": 116}], "other_imaginary_modes_counted_as_real_per_cm": ["38i"]}, {"from": "intermediate 2", "to": "an adduct", "point": "saddle 6", "what": "Between the two ends of its descents, Ge2–O8 forms and Si3–O5 breaks.", "unstable_mode_per_cm": "99i", "that_mode_mostly_changes": ["Si3–O5"], "free_energy_at_25_C_kJ_per_mol": {"ωB97M-V": 38.6, "PBE0-D3(BJ)": 45.4, "r²SCAN-D4": 37.3, "LC-ωPBE-D3(BJ)": 47.5, "CCSD(T)": 48.8, "ωB97M-V in C-PCM": 30.0}, "energy_without_thermal_terms_by_ωB97M-V_kJ_per_mol": -38.6, "centre": "Ge2", "centre's_charge": 0.66, "centre's_neighbours": [{"atoms": "Ge2–Si3", "group": "SiH₃(O), which leaves", "length_ang": 2.391, "bond_order": 0.95, "charge": 0.47}, {"atoms": "Ge2–F1", "group": "F", "length_ang": 1.888, "bond_order": 0.48, "charge": -0.64, "hydrogen_bonds_accepted": 1, "angle_from_the_leaving_atom": 99}, {"atoms": "Ge2–O8", "group": "OH₂", "length_ang": 2.545, "bond_order": 0.16, "charge": -0.77, "hydrogen_bonds_accepted": 0, "angle_from_the_leaving_atom": 86}, {"atoms": "Ge2–H9", "group": "H", "length_ang": 1.54, "bond_order": 0.94, "charge": -0.1, "angle_from_the_leaving_atom": 119}, {"atoms": "Ge2–H10", "group": "H", "length_ang": 1.535, "bond_order": 0.94, "charge": -0.1, "angle_from_the_leaving_atom": 123}], "other_changing_bonds": [{"atoms": "Si3–O5", "length_ang": 2.398, "bond_order": 0.14}]}, {"from": "an adduct", "to": "intermediate 5", "point": "saddle 7", "what": "Between the two ends of its descents, H16 moves from O6 to O4.", "unstable_mode_per_cm": "614i", "that_mode_mostly_changes": ["O4–H16", "O6–H16"], "free_energy_at_25_C_kJ_per_mol": {"ωB97M-V": 27.6, "PBE0-D3(BJ)": 26.8, "r²SCAN-D4": 19.8, "LC-ωPBE-D3(BJ)": 29.5, "CCSD(T)": 42.0, "ωB97M-V in C-PCM": 16.9}, "energy_without_thermal_terms_by_ωB97M-V_kJ_per_mol": -36.7, "centre": "Ge2", "centre's_charge": 0.69, "centre's_neighbours": [{"atoms": "Ge2–Si3", "group": "SiH₃, which leaves", "length_ang": 2.385, "bond_order": 0.97, "charge": 0.41}, {"atoms": "Ge2–F1", "group": "F", "length_ang": 1.987, "bond_order": 0.37, "charge": -0.73, "hydrogen_bonds_accepted": 0, "angle_from_the_leaving_atom": 88}, {"atoms": "Ge2–O6", "group": "OH₂", "length_ang": 2.096, "bond_order": 0.39, "charge": -0.82, "hydrogen_bonds_accepted": 0, "angle_from_the_leaving_atom": 95}, {"atoms": "Ge2–H9", "group": "H", "length_ang": 1.539, "bond_order": 0.93, "charge": -0.12, "angle_from_the_leaving_atom": 121}, {"atoms": "Ge2–H10", "group": "H", "length_ang": 1.537, "bond_order": 0.93, "charge": -0.12, "angle_from_the_leaving_atom": 122}], "other_changing_bonds": [{"atoms": "O4–H16", "length_ang": 1.228, "bond_order": 0.41}, {"atoms": "O6–H16", "length_ang": 1.193, "bond_order": 0.45}]}], "net_reaction": {"about": "That bond's reaction with the neutral reagent, between separate molecules in the continuum with no explicit water, each at 1 mol/L but for water, which is pure. The path's own products may differ from these, as by taking up water. Against eight measured equilibria, ωB97M-V's net reactions are 28 kJ/mol (109%) too favourable for the four in which HF replaces a borate's OH, and 6 (47%) off on average for the rest.", "smiles": "OO + [F][GeH2][SiH3] >> O + [F][GeH2][O][SiH3]", "free_energy_at_25_C_kJ_per_mol": {"ωB97M-V": -446.7, "PBE0-D3(BJ)": -426.1, "r²SCAN-D4": -438.1, "LC-ωPBE-D3(BJ)": -440.6, "CCSD(T)": -455.6, "ωB97M-V in C-PCM": -444.1}, "energy_without_thermal_terms_by_ωB97M-V_kJ_per_mol": -462.4}, "other_saddles_or_held_points": {"about": "These are the structures' own B3LYP-D4 energies, with no thermal terms, above the separate reactants. None is on the paths above.", "list": [{"between": ["intermediate 4", "intermediate 2"], "is_a_saddle": true, "energy_kJ_per_mol": -28.1, "changing_bonds_ang": ["Ge–O 2.89", "Si–O 2.10"]}, {"between": ["the products' complex", "an intermediate with the bond broken and nothing in its place"], "is_a_saddle": true, "energy_kJ_per_mol": -21.7, "changing_bonds_ang": ["Ge–O 2.35", "O–O 1.60"]}]}, "starts_in_the_search": 8654, "doubts": ["Some of these results are doubtful; see the notes after them."], "series": ["Ge–SiH₃, with H or F on the centre, in which what changes is the number of F groups on the centre", "GeH₂F–SiH₃ with each etchant"], "structures_ang": {"the separate cluster": ["F 1.905 1.291 0.300", "Ge 0.145 0.964 0.619", "Si -0.327 -1.035 -0.613", "H 0.090 0.849 2.152", "H -0.542 2.247 0.121", "H -0.121 -0.777 -2.059", "H 0.587 -2.111 -0.156", "H -1.736 -1.428 -0.363"], "held point 1": ["F 3.694 1.690 1.446", "Ge 2.121 0.796 1.108", "Si 2.004 0.735 -1.277", "O -1.391 -0.491 0.169", "O -0.057 -0.799 0.688", "O -2.998 -2.274 1.279", "O -1.304 -1.304 -2.332", "O -1.597 2.125 0.461", "H 2.392 -0.526 1.844", "H 1.121 1.698 1.849", "H 2.197 -0.658 -1.749", "H 0.688 1.241 -1.733", "H 3.079 1.593 -1.841", "H -0.238 -1.117 1.589", "H -2.872 -3.092 0.776", "H -2.387 -1.607 0.838", "H -0.907 -0.580 -2.837", "H -1.317 -0.973 -1.379", "H -0.719 2.415 0.749", "H -1.508 1.127 0.353"], "intermediate 1": ["F 2.875 1.188 2.164", "Ge 1.632 0.308 1.032", "Si 1.879 1.759 -0.849", "O -0.960 0.077 -0.624", "O 0.132 -0.832 -0.286", "O -1.229 -2.501 1.396", "O -1.003 0.017 -3.235", "O -2.612 -0.137 1.373", "H 2.338 -1.059 1.063", "H 0.435 0.472 1.980", "H 3.252 2.331 -0.827", "H 1.694 1.033 -2.129", "H 0.915 2.886 -0.778", "H -0.305 -1.537 0.263", "H -1.858 -1.749 1.536", "H -1.754 -3.195 0.971", "H -0.979 0.044 -2.222", "H -0.163 0.415 -3.506", "H -2.316 0.455 2.080", "H -1.973 0.027 0.598"], "saddle 1": ["F -1.100 3.465 -1.541", "Ge -0.145 1.986 -0.847", "Si -1.937 0.399 -0.845", "O 1.064 0.205 0.042", "O 0.022 -0.488 0.793", "O 1.144 -2.714 1.616", "O 1.445 -1.589 -1.959", "O -0.336 0.864 3.008", "H 0.936 1.970 -1.945", "H 0.284 2.676 0.456", "H -2.654 0.267 0.445", "H -1.568 -0.916 -1.423", "H -2.945 0.976 -1.792", "H 0.176 0.388 3.678", "H 1.261 -0.429 -0.698", "H 1.460 -2.534 2.513", "H 0.546 -1.860 -2.207", "H 1.801 -1.172 -2.760", "H -0.173 0.354 2.150", "H 0.719 -1.847 1.314"], "intermediate 2": ["F 2.293 1.403 -1.451", "Ge 1.294 0.487 -2.801", "Si -0.844 -0.134 -1.279", "O -2.459 -1.663 0.221", "O -2.155 -0.266 -0.060", "O -0.803 0.734 2.220", "O -0.868 -1.999 2.435", "O 1.624 1.630 1.161", "H 1.443 1.622 -3.899", "H 2.483 -0.457 -3.260", "H -1.510 -0.796 -2.424", "H -0.923 1.343 -1.127", "H 0.155 -0.945 -0.540", "H -0.018 -2.392 2.184", "H 0.047 1.048 1.831", "H -1.374 0.530 1.447", "H -0.694 -1.026 2.488", "H 2.359 1.210 1.632", "H -1.893 -1.852 1.017", "H 1.843 1.522 0.207"], "held point 2": ["F 1.872 1.755 -1.632", "Ge 1.697 0.751 -3.297", "Si -1.387 -0.286 -1.136", "O -2.644 -1.714 0.562", "O -2.376 -0.316 0.247", "O -0.506 0.692 2.390", "O -0.929 -1.996 2.584", "O 1.782 0.949 0.891", "H 2.293 1.972 -4.170", "H 3.153 0.073 -3.127", "H -2.089 -0.924 -2.270", "H -1.210 1.167 -1.329", "H -0.126 -0.991 -0.831", "H -0.141 -2.489 2.306", "H 0.294 0.834 1.825", "H -1.255 0.692 1.769", "H -0.645 -1.046 2.610", "H 1.792 1.244 -0.054", "H -2.012 -1.877 1.328", "H 2.437 1.508 1.335"], "intermediate 3": ["F 1.978 -1.609 0.287", "Ge 0.700 -3.078 0.225", "Si -1.136 0.397 2.539", "O -1.088 0.993 0.955", "O -0.087 2.052 0.935", "O -1.324 -0.318 -1.530", "O 0.694 0.921 -2.909", "O 1.855 0.940 -0.392", "H -0.428 -2.232 1.011", "H 0.105 -2.603 -1.213", "H -2.219 -0.607 2.491", "H 0.169 -0.193 2.906", "H -1.472 1.510 3.456", "H -0.107 0.506 -2.500", "H -1.277 0.143 -0.665", "H -0.882 -1.176 -1.359", "H 1.537 0.958 -1.325", "H 0.408 1.805 -3.185", "H 1.896 -0.018 -0.150", "H 0.677 1.609 0.425"], "saddle 2": ["F -1.825 0.758 0.729", "Ge -1.591 -1.002 1.548", "Si 0.240 -2.512 -0.558", "O 0.962 -1.101 0.113", "O 2.256 -0.794 -0.552", "O 0.218 2.455 1.189", "O -1.148 1.016 -1.941", "O 1.470 1.843 -1.223", "H -1.215 -0.376 2.975", "H -3.158 -1.146 1.872", "H 1.284 -2.951 -1.525", "H -0.985 -2.258 -1.344", "H 0.066 -3.621 0.405", "H -0.219 1.306 -1.813", "H -0.570 1.878 1.070", "H -0.135 3.355 1.258", "H 2.864 -0.831 0.209", "H -1.466 0.880 -1.025", "H 1.098 2.138 -0.359", "H 1.854 0.963 -1.028"], "the products' complex": ["F 2.465 1.444 -0.520", "Ge 1.189 0.353 0.574", "Si -0.160 -2.300 1.835", "O -0.178 -0.714 1.448", "O 1.013 -0.691 -0.928", "O -2.502 0.326 0.472", "O -1.245 0.496 -2.049", "O 0.726 2.592 -2.304", "H 2.336 -0.045 1.510", "H 0.336 1.614 0.708", "H -0.805 -3.137 0.785", "H 1.233 -2.795 2.016", "H -0.902 -2.523 3.105", "H 1.405 2.233 -1.690", "H -2.653 1.169 0.926", "H -1.683 -0.046 0.891", "H -0.474 -0.044 -1.759", "H -1.787 0.546 -1.230", "H 1.704 -0.431 -1.558", "H -0.015 1.954 -2.231"], "saddle 3": ["F 0.466 0.016 2.425", "Ge 0.688 1.610 1.437", "Si 1.700 1.472 -1.161", "O 0.599 0.217 -0.770", "O 0.448 -0.841 -2.005", "O -0.335 -2.942 -0.364", "O -1.671 -1.403 1.479", "O -2.174 0.456 -0.562", "H 1.621 2.336 2.489", "H -0.719 2.236 1.777", "H 1.246 2.893 -1.221", "H 1.934 1.149 -2.606", "H 3.058 1.408 -0.557", "H 0.191 -1.609 -1.436", "H -0.811 -2.451 0.354", "H 0.426 -3.350 0.075", "H -1.994 -0.761 0.806", "H -0.923 -0.931 1.904", "H -1.203 0.460 -0.713", "H -2.545 0.032 -1.351"], "intermediate 4": ["F 1.632 2.095 -0.049", "Ge 1.412 0.058 -0.177", "Si -0.295 0.409 -1.816", "O 1.194 -2.503 -1.428", "O 1.170 -1.945 -0.087", "O -2.212 0.496 1.449", "O -0.419 2.702 1.484", "O -1.286 -2.132 0.984", "H 1.168 0.051 1.342", "H 2.872 -0.044 -0.660", "H -1.030 1.672 -1.550", "H -1.276 -0.705 -1.854", "H 0.326 0.527 -3.164", "H 2.137 -2.703 -1.559", "H -1.778 -0.372 1.300", "H -1.505 1.176 1.443", "H 0.361 2.545 0.891", "H -0.914 3.420 1.062", "H -0.380 -2.133 0.569", "H -1.178 -2.613 1.818"], "intermediate 5": ["F -0.432 1.817 1.745", "Ge -0.887 1.301 -0.351", "Si -1.889 -0.567 0.735", "O 0.562 -1.142 -2.664", "O 0.370 -1.959 -1.487", "O 2.308 -1.092 0.181", "O -1.127 0.805 -2.223", "O 1.566 0.344 2.372", "H -1.666 2.630 -0.383", "H 0.631 1.423 -0.531", "H -2.603 -1.456 -0.221", "H -2.887 -0.089 1.731", "H -0.872 -1.373 1.456", "H 1.064 -1.613 -0.861", "H 2.909 -0.521 -0.322", "H 2.030 -0.543 0.962", "H -0.118 -0.403 -2.529", "H -2.043 0.556 -2.417", "H 0.797 0.953 2.154", "H 2.285 0.929 2.654"], "saddle 4": ["F 1.520 -0.979 2.013", "Ge 0.558 -2.394 1.355", "Si 0.476 -2.098 -1.013", "O 0.007 1.838 -2.256", "O -1.363 1.425 -2.022", "O -0.195 1.266 1.651", "O 0.552 3.246 -0.001", "O -1.092 -0.280 -0.192", "H -0.758 -2.298 2.149", "H 1.408 -3.570 1.892", "H -0.809 -2.473 -1.643", "H 1.105 -0.844 -1.474", "H 1.423 -3.167 -1.500", "H 0.204 2.413 -1.467", "H -0.604 0.643 0.942", "H 0.544 0.737 1.995", "H -0.059 3.983 0.150", "H 0.297 2.553 0.672", "H -1.269 0.684 -1.275", "H -1.945 -0.685 0.022"], "saddle 5": ["F 1.379 -0.195 2.027", "Ge 0.909 -1.815 1.170", "Si -0.501 -2.148 -0.893", "O 1.400 1.549 -1.309", "O 0.198 1.321 -2.072", "O -0.928 1.215 1.514", "O 0.390 3.336 0.438", "O -1.207 -0.554 -0.650", "H 0.349 -2.552 2.440", "H 2.342 -2.446 1.036", "H -0.289 -3.554 -0.300", "H -1.733 -2.582 -1.674", "H 0.579 -2.048 -1.915", "H 1.111 2.268 -0.681", "H -1.119 0.624 0.749", "H -0.115 0.816 1.888", "H -0.217 3.953 0.003", "H -0.191 2.646 0.855", "H -0.288 0.645 -1.530", "H -2.069 -0.480 -1.096"], "held point 3": ["F 2.173 3.024 1.426", "Ge 1.215 1.721 0.581", "Si -1.050 2.378 0.982", "O -0.335 -1.144 -0.576", "O -1.662 -1.101 -1.191", "O -0.859 -1.080 2.014", "O 0.190 -3.734 -0.490", "O 1.301 -0.666 -2.578", "H 1.731 0.444 1.259", "H 1.703 1.844 -0.872", "H -1.375 2.218 2.420", "H -1.178 3.808 0.601", "H -1.976 1.568 0.154", "H -1.948 -0.187 -1.022", "H -0.078 -0.691 2.432", "H -0.637 -1.091 1.032", "H 0.486 -3.974 -1.380", "H -0.013 -2.750 -0.545", "H 1.636 0.233 -2.447", "H 0.678 -0.820 -1.800"], "saddle 6": ["F -0.987 -1.363 -2.386", "Ge -0.983 0.261 -1.424", "Si 1.339 0.378 -0.867", "O 1.650 -1.256 1.801", "O 0.493 -0.848 1.012", "O -0.365 -3.081 -0.198", "O -0.549 1.182 2.273", "O -1.241 2.389 -0.052", "H -1.519 1.168 -2.547", "H -2.061 -0.129 -0.403", "H 1.860 1.117 -2.083", "H 1.738 1.286 0.233", "H 2.105 -0.892 -0.945", "H 2.268 -1.585 1.124", "H -0.626 -2.709 -1.060", "H -0.053 -2.274 0.304", "H -1.317 0.865 2.770", "H -0.151 0.357 1.835", "H -1.009 2.051 0.854", "H -0.592 3.084 -0.241"], "saddle 7": ["F -3.130 1.750 -1.586", "Ge -1.230 1.451 -1.087", "Si -1.842 -0.761 -0.434", "O 1.041 0.851 1.832", "O -0.297 0.463 2.252", "O 0.784 1.266 -0.540", "O 2.087 -1.126 -1.387", "O 2.258 -1.486 1.340", "H -0.788 1.755 -2.530", "H -1.293 2.629 -0.103", "H -2.833 -0.706 0.673", "H -2.504 -1.432 -1.587", "H -0.698 -1.608 -0.016", "H -0.725 1.318 2.424", "H 1.209 0.490 -0.966", "H 0.910 1.073 0.631", "H 2.151 -1.358 -0.427", "H 1.426 -1.736 -1.746", "H 1.682 -2.197 1.661", "H 1.793 -0.638 1.595"]}, "notes_on_the_results": {"doubts": ["For saddle 1: the surface is so flat that the vibrations don't confirm it as a saddle.", "By ωB97M-V, the way into intermediate 4 is within 4 kJ/mol of the highest top still to be crossed, so it's uncertain whether that minimum is reached. Without it the barrier is 33 kJ/mol."]}, "run_times": ["search by a learned potential (OrbMol-v2) plus a model of solvation, 3 runs (12 to 20 atoms): 128 to 1,025 s each on 16 vCPUs (AMD EPYC).", "convergence of saddles, with the descents to their ends, by B3LYP-D4 in C-PCM water, in PySCF, 12 runs (20 atoms): 187 to 782 s each on 8 vCPUs (AMD EPYC, Intel Xeon).", "relaxation of the lowest candidates by B3LYP-D4 in C-PCM water, in PySCF, 8 runs (20 atoms): 37 to 342 s each on 8 vCPUs (AMD EPYC, Intel Xeon).", "vibrations by B3LYP-D4 in C-PCM water, in PySCF, 17 runs (20 atoms): 263 to 674 s each on 16 vCPUs (AMD EPYC, Intel Xeon).", "def2-TZVPD single points in PySCF, in four functionals in SMD water, and in ωB97M-V also in C-PCM and a vacuum, 24 runs (3 to 20 atoms): 18 to 588 s each on 4 vCPUs (AMD EPYC, Intel Xeon).", "search by a learned potential (OrbMol-v2) plus a model of solvation, 4 runs (3 to 9 atoms): 10 to 60 s each on 4 vCPUs (AMD EPYC).", "relaxation of the lowest candidates by B3LYP-D4 in C-PCM water, in PySCF, 6 runs (3 to 12 atoms): 17 to 139 s each on 4 vCPUs (AMD EPYC).", "vibrations by B3LYP-D4 in C-PCM water, in PySCF, 6 runs (3 to 12 atoms): 7 to 170 s each on 4 vCPUs (AMD EPYC, Intel Xeon).", "search by a learned potential (OrbMol-v2) plus a model of solvation, with no result as it stopped with an error: 42 s on 16 vCPUs (Intel Xeon).", "ωB97M-V/def2-QZVPPD single point in SMD water, in PySCF, 17 runs (20 atoms): 174 to 402 s each on 8 vCPUs (AMD EPYC, Intel Xeon).", "ωB97M-V/def2-QZVPPD single point in SMD water, in PySCF, 2 runs (8 to 12 atoms): 46 to 68 s each on 4 vCPUs (AMD EPYC, Intel Xeon)."]}